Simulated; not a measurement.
{"what": "The passage of one Pd atom through graphene with a single C vacancy.", "series": ["Metals through graphene with a single C vacancy (the metal changes)", "Pd through graphene with a single C vacancy, under biaxial tension (the strain changes)", "Pd through openings in graphene (the opening changes)"], "method": "Plane-wave PAW DFT in our DFT code, with a smooth cutoff about 390 eV, Gaussian smearing of 0.05 eV, a dipole correction and a search for lower electronic states at each minimum and top. Structures, and every value that names no other method, are from r²SCAN+rVV10 on a shifted 2×2 k-mesh, at its own lattice constant. The values of HSE06+rVV10, rev-vdW-DF2, RPBE are single points at those structures, and not their own minima or saddles. HSE06's rVV10 has our DFT code's own fitted damping. RPBE has no dispersion. Each value under energies includes the change that r²SCAN+rVV10 gave on a shifted 4×4 k-mesh. The periodic cell is neutral, with one guest, and the sheet free-standing, with no substrate, metal film or field. Energies are static, with no zero-point or thermal terms, and with collinear spin and no spin–orbit coupling.", "search": "The learned potential PET-MAD-S 1.6 proposed the structures: it dropped the atom on up to ten spots of each face (or of one, where they're alike) and put it at 16 random places in the sheet, all within 2.3 Å of the defect's middle, and relaxed 14 ways through, of which 1 had its minima relaxed in DFT. The minima and tops given here were then relaxed in r²SCAN+rVV10, with every atom free and the cell fixed, the tops by a climbing elastic band. The atom was also dropped into the widest channel in r²SCAN+rVV10 itself. The path is the lowest over all those hops, which may be joined through copies by symmetry. Hops that looked far lower than the highest weren't climbed. No path was tried on which the atom stays behind in place of one of the sheet's, so a lower route may exist.", "lab_check": "The barriers are unchecked, as we found no measured one for a metal's passage through a known opening. Against related measurements, mostly on supported sheets or bulk crystals, r²SCAN+rVV10 missed two of our marks. Taking a top under the free atom's energy plus 0.3 eV as passable, it gave 4 of 5 reported outcomes (3 of them inferred with DFT's help), but not the only one that was blocked, Au at bilayer silica. For K on graphene it gave a binding 46% (0.46 eV) stronger, and a height just over 7% lower, than those on graphite, against marks of 25% and 7%. It met our marks on 6 bond lengths in graphene's holes (1.2% off on average; 4 are EXAFS fits of N-doped carbon powders) and on adatoms' sites and magnetism (5 of 6 right, but not Co's site).", "known_errors": "The search can miss a lower path or minimum. A second one, with other random starts and twice the effort, moved 5 of 58 random cases' barriers by over 0.1 eV: one down by 0.4 eV (53%), and four up by 8 to 14%. Another learned potential led DFT to a barrier over 0.1 eV lower in 2 of 27 (by 4 to 5%), and to such a deeper minimum in 1 of 28 (by 7% of its binding). Cells about twice as large moved 10 barriers by 0.05 eV on average (1.5% of their mean, but 45% of the smallest), and their binding energies by up to 7%, though the cases that depend most on the k-mesh weren't among them. In 4 cases VASP, on the same structures, differed by up to 0.02 eV in the barrier (at most 8%) and up to 0.13 eV in the binding energy (29% of that one).", "definitions": "A minimum counts if the guest has pulled none of the sheet's atoms from its place and lies within 3.1 Å of the defect's axis, or else only where no other was found. A landing is the lowest such one that an atom dropped from that side relaxed into, which can lie within the sheet, or at which the proposed paths stopped at over 0.5 Å from the middle on that side, if the way from there has the same top. A barrier is the path's top over that landing, so it leaves out the energy to get away again afterwards. The binding energy is the free atom's and the empty sheet's, less that of the deepest minimum that counts, which needn't lie on the path. A height is over the sheet's middle plane, as that lies about the atom. The solid metal is fcc Pd.", "empty_sheet": {"cell": "C71", "unstrained_lattice_constant_A": 2.455, "faces_are_alike": true, "widest_straight_channel_radius_to_the_nuclei_A": 1.4, "buckling_A": 0.01, "cell_moment_muB": {"r²SCAN+rVV10": 2.0, "HSE06+rVV10": 2.0, "rev-vdW-DF2": 1.86, "RPBE": 1.96}, "work_function_of_the_upper_face_eV": 4.51, "about": "This is the lowest form that was found from starts near the plain cut. One whose atoms have hopped to other sites could be lower.", "largest_move_as_the_opening_relaxed_A": 0.2}, "free_atom_moment_muB": {"r²SCAN+rVV10": 0.0, "HSE06+rVV10": 0.0, "rev-vdW-DF2": 0.0, "RPBE": 0.0}, "outcome": "In r²SCAN+rVV10 the opening holds the atom 4.1 eV more tightly than the perfect sheet does, so getting away costs more than passing.", "energies": {"barrier_from_above_eV": {"r²SCAN+rVV10": 3.29, "HSE06+rVV10": 3.46, "rev-vdW-DF2": 3.28, "RPBE": 3.39}, "binding_energy_eV": {"r²SCAN+rVV10": 5.66, "HSE06+rVV10": 5.21, "rev-vdW-DF2": 5.4, "RPBE": 4.48}, "top_over_the_free_atom_eV": {"r²SCAN+rVV10": -2.36, "HSE06+rVV10": -1.76, "rev-vdW-DF2": -2.13, "RPBE": -1.09}, "deepest_minimum_over_the_solid_metal_eV": {"r²SCAN+rVV10": -1.22}, "top_over_the_solid_metal_eV": {"r²SCAN+rVV10": 2.08}, "deepest_minimum_over_an_adatom_on_the_perfect_sheet_eV": {"r²SCAN+rVV10": -4.14, "HSE06+rVV10": -4.03, "rev-vdW-DF2": -4.1, "RPBE": -3.82}, "top_over_an_adatom_on_the_perfect_sheet_eV": {"r²SCAN+rVV10": -0.85, "HSE06+rVV10": -0.57, "rev-vdW-DF2": -0.82, "RPBE": -0.43}}, "agreement": {"barrier_from_above": "The 4 functionals span 0.18 eV (5% of r²SCAN+rVV10's value), and agree on the sign.", "binding_energy": "The 4 functionals span 1.18 eV (21% of r²SCAN+rVV10's value), and agree on the sign.", "top_over_the_free_atom": "The 4 functionals span 1.27 eV (54% of r²SCAN+rVV10's value), and agree on the sign."}, "rates": {"about": "log₁₀ of the passages a second of an atom at the upper landing, by Arrhenius's law with an assumed, and not calculated, attempt frequency of 10¹³ per second. It leaves out getting away on the far side, and the atom's leaving by easier ways.", "at_100_C": {"r²SCAN+rVV10": -31.4, "HSE06+rVV10": -33.7, "rev-vdW-DF2": -31.3, "RPBE": -32.8, "spread_in_decades": 2.4}, "at_400_C": {"r²SCAN+rVV10": -11.6, "HSE06+rVV10": -12.9, "rev-vdW-DF2": -11.6, "RPBE": -12.4, "spread_in_decades": 1.3}}, "landing_from_above": {"height_A": 1.32, "nearest_neighbours_A": {"C": [1.93, 1.93, 1.93]}, "guest_hirshfeld_moment_muB": 0.0, "guest_bader_charge_e": 0.4, "largest_move_of_a_sheet_atom_A": 0.57, "cell_moment_muB": {"r²SCAN+rVV10": 0.0, "HSE06+rVV10": 0.0, "rev-vdW-DF2": 0.0, "RPBE": 0.0}, "work_function_of_the_upper_face_eV": 3.84}, "top_of_the_path": {"height_A": -0.36, "nearest_neighbours_A": {"C": [1.81, 1.81, 1.83]}, "guest_hirshfeld_moment_muB": 0.0, "guest_bader_charge_e": 0.39, "largest_move_of_a_sheet_atom_A": 1.36, "cell_moment_muB": {"r²SCAN+rVV10": 0.0, "HSE06+rVV10": 0.0, "rev-vdW-DF2": 0.0, "RPBE": 0.0}, "work_function_of_the_upper_face_eV": 4.31, "energy_of_bending_the_sheet_alone_eV": 2.59}, "path": {"about": "From above to below, in r²SCAN+rVV10, without the finer mesh. Energies count from the landing from above, and the images' include the smearing's entropy.", "steps": [{"minimum_eV": 0.0, "height_A": 1.32, "nearest_neighbours_A": {"C": [1.93, 1.93, 1.93]}}, {"hop": "climbed", "top_eV": 3.29, "images_height_A": [1.32, 1.22, 0.97, -0.36, -1.22, -1.32], "images_eV": [0.0, 0.29, 1.12, 3.29, 0.31, 0.0], "images_cell_moment_muB": [0, 0, 0, 0, 0, 0]}, {"minimum_eV": 0.0, "height_A": -1.32, "nearest_neighbours_A": {"C": [1.93, 1.93, 1.93]}}], "crosses_this_far_from_the_axis_A": 0.2}, "structures": {"about": "Cartesian positions in Å, from r²SCAN+rVV10, of the guest and of 24 of the sheet's atoms about its way.", "cell": [[14.728, 0.0, 0.0], [-7.364, 12.755, 0.0], [0.0, 0.0, 14.0]], "empty": ["C 1.19 -0.51 0.00", "C -1.14 1.99 0.00", "C 0.15 1.29 0.00", "C -1.18 3.46 0.00", "C 1.15 -1.98 0.00", "C 2.40 -2.75 0.00", "C 2.46 0.05 0.00", "C 3.68 -0.68 0.00", "C 1.28 2.10 0.00", "C 2.53 1.46 0.00", "C 0.02 4.21 0.00", "C 1.25 3.53 0.00", "C 3.66 -2.09 0.00", "C 3.73 2.15 0.00", "C -3.73 -0.74 0.00", "C -3.72 -2.15 0.00", "C -2.50 -2.86 0.00", "C -2.50 -0.04 0.00", "C -1.37 -0.79 0.00", "C -3.65 2.10 0.00", "C -2.43 1.38 0.00", "C 0.00 -4.21 0.00", "C -1.28 -2.15 0.00", "C -0.02 -2.79 0.00"], "landing_from_above": ["Pd -0.01 0.00 1.60", "C 1.35 -0.78 0.48", "C -1.24 2.15 0.24", "C 0.00 1.56 0.46", "C -1.23 3.56 0.04", "C 1.24 -2.15 0.26", "C 2.47 -2.85 0.07", "C 2.48 0.00 0.26", "C 3.70 -0.71 0.07", "C 1.24 2.15 0.25", "C 2.47 1.43 0.22", "C 0.00 4.26 0.00", "C 1.23 3.56 0.05", "C 3.69 -2.13 0.02", "C 3.69 2.13 0.06", "C -3.70 -0.71 0.05", "C -3.69 -2.13 0.00", "C -2.47 -2.85 0.05", "C -2.48 0.00 0.24", "C -1.35 -0.78 0.46", "C -3.69 2.13 0.04", "C -2.47 1.43 0.19", "C 0.00 -4.26 0.06", "C -1.24 -2.15 0.25", "C 0.00 -2.86 0.21"], "top_of_the_path": ["Pd -0.15 -0.09 -0.73", "C 1.43 -0.80 -0.20", "C -1.25 2.19 -0.26", "C 0.03 1.64 -0.21", "C -1.24 3.59 -0.06", "C 1.27 -2.17 -0.26", "C 2.49 -2.87 -0.05", "C 2.54 0.00 -0.02", "C 3.74 -0.71 0.11", "C 1.27 2.20 -0.02", "C 2.49 1.44 0.05", "C 0.00 4.28 0.09", "C 1.25 3.60 0.11", "C 3.70 -2.14 0.09", "C 3.70 2.14 0.17", "C -3.75 -0.73 -0.32", "C -3.72 -2.15 -0.22", "C -2.50 -2.88 -0.32", "C -2.58 -0.03 -0.73", "C -1.65 -0.95 -1.33", "C -3.68 2.12 -0.21", "C -2.47 1.41 -0.47", "C -0.01 -4.25 -0.21", "C -1.32 -2.22 -0.73", "C -0.01 -2.85 -0.47"]}, "run_times": ["relaxation with r²SCAN+rVV10 in our DFT code (2 atoms): 4 s on 8 vCPUs (AMD EPYC).", "starting structures, relaxed by the learned potential PET-MAD-S 1.6 (71 atoms): 60 s on 4 vCPUs (AMD EPYC).", "r²SCAN+rVV10 relaxations in our DFT code, with searches for lower electronic states, 17 runs (71 to 72 atoms): 144 to 320 s each on 16 vCPUs (AMD EPYC, Intel Xeon).", "a search for resting places and paths, by the learned potential PET-MAD-S 1.6 (72 atoms): 717 s on 8 vCPUs (AMD EPYC).", "r²SCAN+rVV10 climbing elastic band in our DFT code, with a search for lower electronic states at its top (72 atoms): 431 s on 16 vCPUs (AMD EPYC).", "single points in our DFT code, with searches for lower electronic states, by r²SCAN+rVV10, rev-vdW-DF2, RPBE, 4 runs (1 to 72 atoms): 144 to 473 s each on 16 vCPUs (AMD EPYC).", "HSE06+rVV10 single point in our DFT code, started from r²SCAN+rVV10's, with searches for lower electronic states, 4 runs (1 to 72 atoms): 18 to 35 s each on one H200.", "single points in our DFT code, with searches for lower electronic states, by r²SCAN+rVV10 (71 atoms): 91 s on 16 vCPUs (AMD EPYC).", "r²SCAN+rVV10 relaxation of the solid metal in our DFT code (1 atoms): 17 s on 8 vCPUs (AMD EPYC)."]}